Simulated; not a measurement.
{"step": "the O vacancy + H₂ → 2 H on its cations", "site": "a vacancy of O", "place": "0.0 Å into the amorphous Al₂O₃ from interface 2, bixbyite In₂O₃(001) over amorphous Al₂O₃", "stack": "amorphous Al₂O₃ on bixbyite In₂O₃(001)", "series": ["the reactions of one O vacancy (at O177, a vacancy of O) in a stack of amorphous Al₂O₃ on bixbyite In₂O₃(001), by the reagent", "the step the O vacancy + H₂ → 2 H on its cations, at the O vacancy of amorphous Al₂O₃ in a stack of amorphous Al₂O₃ on bixbyite In₂O₃(001), by its depth at interface 2, bixbyite In₂O₃(001) over amorphous Al₂O₃"], "model": "The clean cell has 230 atoms and is 10.2 × 10.2 Å in the plane. It repeats 15 Å of bixbyite In₂O₃ and 12 Å of amorphous Al₂O₃, with no vacuum. The periodic stack has 15 Å of bixbyite In₂O₃(001), at its own lattice, and 12 Å of amorphous Al₂O₃, with two abrupt interfaces and no hydrogen. The glass was melted and quenched between the crystal's faces, with springs to keep the crystal whole, on the learned potential NEP89, and then annealed on the learned potential PET-MAD, while a restraint kept the layers from polarising along the normal. This one was chosen from 8 that r²SCAN relaxed, by their energies, gaps, built-in fields and odd coordinations. r²SCAN aged it by keeping whichever of 140 local disturbances lowered it, and relaxed its atoms and its period. It is one model of many possible local structures. The disorder of so small a cell leaves a built-in field of about 0.5 V/nm in the film, in HSE06, which shifts its levels with depth.", "method": "Plane-wave PAW DFT in our DFT code, with waves that fade out about a cutoff of 510 eV and end at 561, the one k-point (¼, ¼, ¼) and 0.01 eV of Gaussian smearing. A model of springs sketched routes for this step, with its possible partners and the sides from which they meet. PET-MAD and another learned potential followed those, and proposed 4 routes. The meta-GGA r²SCAN took a single point at each one's top, and relaxed the ends of the lowest 3, with all atoms free in a fixed lattice. It ran a climbing-image nudged elastic band of five inner images on 3 of them, and the one with about the lowest top is given, with a preference for the named bonds and for low ends. The screened hybrid HSE06 then relaxed that route's ends and band again. The values in the double range-separated hybrid HISS are single points on HSE06's structures. The values in r²SCAN+rVV10 and the GGA RPBE are single points on r²SCAN's structures. The periodic images of each stage's fitted dipole are removed by this study's own model of layered dielectrics. Every functional's start, top and end were solved with a search for lower electronic states. This is one step at one site of one model, and another mechanism can be lower. The energies have no vibrations, tunnelling or temperature.", "known_errors": "Against 10 measured activation energies of H₂'s reaction with dangling bonds and of the H's loss, with zero-point terms, HSE06 was 0.35 eV off on average (16% of their size). That missed our marks, but beat predicting no change between like cases. The others' mean misses were: HISS 0.36 eV (17%), r²SCAN 0.39 eV (18%). At the Si and Ge of a channel, its barriers counted from H₂ in the gas were on average 0.33 eV too low (21%), and its energies to free an H atom 0.48 eV too high (18%). Some of the measured barriers count from H₂ dissolved in the oxide, which could move that first error by 0.1 eV (6%) either way. Those are all in Si, SiGe, SiC or SiO₂, and no other material's, passivant's or step's energy was checked. In 162 cases drawn at random, a wider search from another seed found a top over 0.1 eV lower in r²SCAN for 11, by up to 1.05 eV (65% of its barrier). In 124 cases, VASP's r²SCAN barrier on the same structures differed by 0.01 eV on average (0.9%). A site alone was relaxed once from the clean stack's structure, with no search for lower forms. ", "conventions": "The reaction energy is the end's less the start's. Each is this route's own local minimum, with the reactants or the products side by side, and their lowest form can lie well under it. Atoms keep their numbers in the clean stack, but for added ones and the site's own H, which follow those, and z runs across the layers. Each near atom is given in one periodic image, so a bond may cross the cell's edge. An IAO charge is an atom's charge in our DFT code's intrinsic atomic orbitals.", "bonds_in_HSE06": {"broken": ["H231–H232"], "formed": ["In5–H231", "In8–O202", "In8–H232", "Al137–O220"]}, "barrier_eV": {"HSE06": 0.37, "HISS": 0.41, "r²SCAN": 0.3, "r²SCAN+rVV10": 0.3, "RPBE": 0.34}, "reverse_barrier_eV": {"HSE06": 0.73, "HISS": 0.83, "r²SCAN": 0.68, "r²SCAN+rVV10": 0.67, "RPBE": 0.66}, "reaction_energy_eV": {"HSE06": -0.36, "HISS": -0.42, "r²SCAN": -0.38, "r²SCAN+rVV10": -0.37, "RPBE": -0.32}, "eV over the neutral site alone and H₂ in the gas": {"start": {"HSE06": 1.07, "HISS": 0.95, "r²SCAN": 1.15, "r²SCAN+rVV10": 1.03, "RPBE": 1.75}, "end": {"HSE06": 0.71, "HISS": 0.53, "r²SCAN": 0.77, "r²SCAN+rVV10": 0.66, "RPBE": 1.43}}, "agreement_of_the_functionals": {"spread_of_the_barrier": "0.11 eV, or 30% of HSE06's barrier", "all_give_the_reaction_energy_one_sign": true}, "paths": {"HSE06": {"distance_along_it_angstrom": [0.0, 0.58, 1.24, 1.74, 2.17, 2.62, 3.15], "uncorrected_energy_eV": [0.0, 0.1, 0.36, 0.03, -0.17, -0.31, -0.37], "lengths_angstrom": {"In5–H231": [3.03, 2.95, 2.77, 2.61, 2.29, 2.02, 1.93], "In8–O202": [2.81, 2.73, 2.59, 2.47, 2.4, 2.4, 2.45], "In8–H232": [2.65, 2.4, 1.98, 1.71, 1.68, 1.67, 1.67], "Al137–O220": [2.73, 2.68, 2.61, 2.55, 2.43, 2.28, 2.21], "Al142–H231": [2.94, 2.99, 3.1, 3.11, 3.12, 3.2, 3.31], "Al154–H231": [2.05, 1.92, 1.72, 1.62, 1.65, 1.71, 1.75], "H231–H232": [0.77, 0.79, 1.02, 1.54, 1.7, 1.77, 1.88]}}, "r²SCAN": {"distance_along_it_angstrom": [0.0, 0.56, 1.19, 1.61, 2.13, 2.54, 3.02], "uncorrected_energy_eV": [0.0, 0.09, 0.28, 0.04, -0.23, -0.35, -0.39], "lengths_angstrom": {"In5–H231": [3.0, 2.92, 2.74, 2.6, 2.21, 1.98, 1.93], "In8–O202": [2.74, 2.67, 2.56, 2.47, 2.4, 2.4, 2.44], "In8–H232": [2.65, 2.4, 1.99, 1.74, 1.68, 1.67, 1.68], "Al137–O220": [2.65, 2.58, 2.51, 2.47, 2.31, 2.2, 2.17], "Al142–H231": [2.93, 2.98, 3.09, 3.1, 3.12, 3.18, 3.29], "Al154–H231": [2.04, 1.91, 1.72, 1.63, 1.67, 1.73, 1.75], "H231–H232": [0.77, 0.79, 1.01, 1.71, 1.76, 1.88]}}}, "hydrogen's_vibrations_in_r²SCAN": {"moving_atoms_with_all_others_held": ["H231", "H232"], "harmonic_modes_per_cm": {"start": [430, 591, 617, 661, 988, 3907], "top": ["385i", 679, 818, 938, 1209, 1422], "end": [497, 531, 720, 1233, 1320, 1988], "H₂ in the gas": [4437]}, "zero_point_energy_to_add_eV": {"barrier": {"H": -0.132, "D": -0.093}, "top_over_H₂_in_the_gas": {"H": 0.04, "D": 0.03}, "reverse_barrier": {"H": -0.076, "D": -0.054}, "reaction_energy": {"H": -0.056, "D": -0.04}}}, "rates": {"about": "Estimates as (kT/h) exp(−barrier/kT), with any zero-point term above, and with no entropy or tunnelling. They are for atoms that already lie as at that end, so the supply of a reactant isn't in them. A barrier under 0.15 eV has none, nor has a path with no top between its ends, or an end that is held or that lies over a dip. The isotope ratio is from the harmonic partition functions of the modes above. An error of 0.1 eV is a factor of 18 at 125 °C, and of 6 at 400 °C.", "forward at 125 °C": {"log10_per_second": {"HSE06": 9.9, "HISS": 9.4, "r²SCAN": 10.8, "r²SCAN+rVV10": 10.8, "RPBE": 10.3}, "spread_in_decades": 1.4, "rate_over_that_with_D_for_every_moving_H": 4.0}, "forward at 400 °C": {"log10_per_second": {"HSE06": 11.4, "HISS": 11.1, "r²SCAN": 11.9, "r²SCAN+rVV10": 11.9, "RPBE": 11.6}, "spread_in_decades": 0.8, "rate_over_that_with_D_for_every_moving_H": 2.6}, "reverse at 125 °C": {"log10_per_second": {"HSE06": 4.6, "HISS": 3.4, "r²SCAN": 5.3, "r²SCAN+rVV10": 5.4, "RPBE": 5.5}, "spread_in_decades": 2.1, "rate_over_that_with_D_for_every_moving_H": 2.2}, "reverse at 400 °C": {"log10_per_second": {"HSE06": 8.3, "HISS": 7.5, "r²SCAN": 8.6, "r²SCAN+rVV10": 8.7, "RPBE": 8.8}, "spread_in_decades": 1.3, "rate_over_that_with_D_for_every_moving_H": 1.7}}, "electrons_in_HSE06": {"gap of bixbyite In₂O₃, eV": 2.6, "start": {"iao_charges": {"H231": 0.04, "H232": 0.04, "Al142": 1.34, "Al154": 1.29, "In8": 0.7, "In5": 1.1}, "localised orbitals over the valence edge of bixbyite In₂O₃": [{"eV": 2.18, "spin": "both", "filling": 1.0, "largest_shares": {"In8": 0.32, "H232": 0.1, "O106": 0.09, "O96": 0.08}}, {"eV": 5.1, "spin": "both", "filling": 0.0, "largest_shares": {"In5": 0.12, "In8": 0.08, "O93": 0.03, "H232": 0.03}}]}, "top": {"iao_charges": {"H231": -0.17, "H232": 0.04, "Al142": 1.34, "Al154": 1.21, "In8": 0.76, "In5": 1.24}, "localised orbitals over the valence edge of bixbyite In₂O₃": [{"eV": 2.46, "spin": "both", "filling": 1.0, "largest_shares": {"In8": 0.22, "H231": 0.18, "H232": 0.18, "O106": 0.07}}]}, "end": {"iao_charges": {"H231": -0.23, "H232": -0.14, "Al142": 1.35, "Al154": 1.23, "In8": 1.0, "In5": 1.19}, "localised orbitals over the valence edge of bixbyite In₂O₃": [{"eV": 1.11, "spin": "both", "filling": 1.0, "largest_shares": {"H232": 0.27, "H231": 0.14, "O207": 0.09, "O106": 0.09}}]}}, "ends_in_HSE06": {"start": [{"atom": "H231", "bonds_angstrom": {"H232": 0.765}}, {"atom": "H232", "bonds_angstrom": {"H231": 0.765}}, {"atom": "Al142", "bonds_angstrom": {"O112": 1.703, "O195": 1.807, "O175": 1.818, "O169": 1.861}, "bond_angles_degrees": [96.9, 101.4, 109.7, 111.1, 114.8, 122.5]}, {"atom": "Al154", "bonds_angstrom": {"O185": 1.733, "O111": 1.795, "O214": 1.805, "O211": 1.877}, "bond_angles_degrees": [83.7, 90.0, 96.9, 97.7, 144.0, 162.4]}, {"atom": "In8", "bonds_angstrom": {"O106": 2.159, "O96": 2.231, "O92": 2.448}, "bond_angles_degrees": [73.2, 73.9, 114.9]}, {"atom": "In5", "bonds_angstrom": {"O109": 2.11, "O91": 2.16, "O93": 2.164, "O107": 2.203, "O211": 2.289}}], "end": [{"atom": "H231", "bonds_angstrom": {"Al154": 1.755, "In5": 1.932}, "bond_angles_degrees": [113.9]}, {"atom": "H232", "bonds_angstrom": {"In8": 1.672}}, {"atom": "Al142", "bonds_angstrom": {"O112": 1.7, "O195": 1.801, "O175": 1.817, "O169": 1.875}, "bond_angles_degrees": [96.1, 101.8, 110.8, 111.9, 115.4, 119.2]}, {"atom": "Al154", "bonds_angstrom": {"H231": 1.755, "O185": 1.759, "O214": 1.841, "O111": 1.856, "O211": 1.959}}, {"atom": "In8", "bonds_angstrom": {"H232": 1.672, "O92": 2.137, "O96": 2.162, "O106": 2.201, "O202": 2.45}}, {"atom": "In5", "bonds_angstrom": {"H231": 1.932, "O109": 2.115, "O107": 2.199, "O91": 2.204, "O93": 2.212, "O211": 2.281}}]}, "near_atoms_in_HSE06_angstrom": {"start": {"H232": [0.35, 0.31, -0.71], "H231": [0.62, 0.67], "In8": [-0.99, -0.68, 1.35], "Al154": [2.19, -0.56, -0.89], "In5": [1.22, 1.9, 1.37], "O111": [1.29, -1.75, -1.89], "O185": [2.52, -1.6, 0.47], "O195": [-2.3, 0.38, -1.83], "O211": [2.76, 1.04, -0.09], "O207": [-0.38, -3.08, -0.27], "Al142": [-1.93, 2.11, -1.48], "O112": [-2.18, 2.44, 0.17], "O96": [0.37, -1.87, 2.65], "O175": [-0.29, 2.57, -2.11], "Al145": [-0.67, -3.07], "O106": [-2.41, 0.55, 2.41], "O93": [2.23, 0.5, 2.68], "O209": [0.12, 0.15, -3.5], "O202": [-2.96, -1.92, -0.22], "O109": [0.51, 3.56, 0.29], "O214": [2.83, 0.0, -2.48], "Al124": [1.55, -0.88, -3.35], "Al122": [-3.68, -0.56, -1.06], "O91": [-0.09, 2.84, 2.8], "In2": [3.86, -0.3], "O92": [-2.43, -2.2, 2.62], "Al157": [0.33, 1.99, -3.82], "O107": [2.72, 3.2, 2.32], "O169": [-2.87, 3.51, -2.28], "O229": [-1.3, 2.51, -4.33], "Al132": [-1.35, 4.02, -3.18], "O220": [4.91, 3.06, 0.33], "Al137": [-4.0, 4.97, -1.15]}, "top, those over 0.1 Å from the start": {"H232": [0.0, 0.0, 0.0], "H231": [0.57, 0.37, -0.75], "In8": [-1.2, -0.87, 1.31], "Al154": [2.07, -0.47, -0.87], "In5": [1.37, 2.03], "O211": [2.84, 1.12, -0.05]}, "end, those over 0.1 Å from the start": {"H232": [-0.91, -0.17, -0.03], "H231": [0.77, 0.67, -0.13], "In8": [-1.32, -1.14, 1.27], "Al154": [2.07, -0.33, -0.76], "In5": [1.35, 1.96, 1.19], "O111": [1.2, -1.61, -1.78], "O211": [3.1, 1.18, -0.05], "O112": [-2.07, 2.4, 0.19], "O96": [0.28, -1.83, 2.55], "O106": [-2.34, 0.45, 2.4], "O202": [-3.01, -2.04, -0.26], "O109": [0.57, 3.72, 0.31], "O214": [2.79, 0.1, -2.4], "Al124": [1.54, -0.81, -3.26], "O91": [-0.02, 2.76, 2.72], "O92": [-2.5, -2.33, 2.59], "O220": [5.18, 3.24, 0.18], "Al137": [-4.02, 4.79, -1.07]}}, "other_routes_in_r²SCAN": ["Its top lies 0.01 eV under the given one's.", "Its top lies 0.00 eV over the given one's."], "run_times": ["r²SCAN relaxation in our DFT code (230 atoms): 73 s on 16 vCPUs (AMD EPYC).", "r²SCAN single point with a search for lower states in our DFT code, 5 runs (229 to 231 atoms): 100 to 224 s each on 16 vCPUs (AMD EPYC, Intel Xeon).", "sketches of the reaction's routes from a model of springs: 5 s on 2 vCPUs (AMD EPYC).", "searches for saddles and their ends with a learned potential, and not DFT (231 atoms): 73 s on one shared H100.", "r²SCAN single point in our DFT code, 4 runs (231 atoms): 30 to 60 s each on 16 vCPUs (AMD EPYC, Intel Xeon).", "r²SCAN relaxation of a reaction's end in our DFT code, 7 runs (229 to 231 atoms): 79 to 559 s each on 16 vCPUs (AMD EPYC, Intel Xeon).", "search of the reaction's routes with the learned potential PET-MAD (231 atoms): 1,494 s on 16 vCPUs (AMD EPYC).", "r²SCAN elastic band in our DFT code, 3 runs (231 atoms): 684 to 2,437 s each on 16 vCPUs (Intel Xeon).", "HSE06 relaxation in our DFT code (230 atoms): 186 s on 16 vCPUs (AMD EPYC).", "HSE06 single point with a search for lower states in our DFT code (230 atoms): 371 s on 32 vCPUs (AMD EPYC).", "HSE06 relaxation of a reaction's end in our DFT code, 3 runs (229 to 231 atoms): 11 to 20 s each on one H200.", "HSE06 elastic band in our DFT code (231 atoms): 75 s on one H200.", "HSE06 single point with a search for lower states in our DFT code, 4 runs (229 to 231 atoms): 27 to 29 s each on one H200.", "HISS single point with a search for lower states in our DFT code, 4 runs (229 to 231 atoms): 40 to 52 s each on one H200.", "HISS single point with a search for lower states in our DFT code (230 atoms): 462 s on 32 vCPUs (AMD EPYC).", "RPBE single point with a search for lower states in our DFT code, 5 runs (229 to 231 atoms): 69 to 145 s each on 16 vCPUs (AMD EPYC, Intel Xeon).", "r²SCAN+rVV10 single point with a search for lower states in our DFT code, 5 runs (229 to 231 atoms): 108 to 251 s each on 16 vCPUs (AMD EPYC, Intel Xeon).", "r²SCAN displacements of hydrogen in our DFT code, 3 runs (231 atoms): 216 to 242 s each on 16 vCPUs (AMD EPYC)."]}